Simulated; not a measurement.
{"formula": "TlV5S8", "space_group": "Cm", "property": "a calculation that gave no result", "of": {"calculation": "the electrons' response", "settings": {"functional": "hse06"}}, "method": {"name": "the electrons' response in HSE06, for the crystal as relaxed in r²SCAN", "program": "dft"}, "notes": ["The remaining notes are on the crystal's structure and ground state.", "r²SCAN can choose the wrong magnetic order, or give one to a crystal that really has none."], "caution": "The crystal's structure or ground state is in some doubt; see the notes after the results.", "structure": {"cell": {"a": 17.69, "b": 3.495, "c": 8.598, "beta": 105.21}, "sites": [["Tl", "2a", 0, 0, 0], ["V", "2a", 0.1534, 0, 0.4715], ["V", "2a", 0.2067, 0, 0.8414], ["V", "2a", 0.4902, 0, 0.4981], ["V", "2a", 0.7841, 0, 0.1401], ["V", "2a", 0.8462, 0, 0.5097], ["S", "2a", 0.0718, 0, 0.6522], ["S", "2a", 0.2595, 0, 0.3322], ["S", "2a", 0.3328, 0, 0.0032], ["S", "2a", 0.4116, 0, 0.6785], ["S", "2a", 0.58, 0, 0.3169], ["S", "2a", 0.6586, 0, 0.9797], ["S", "2a", 0.7372, 0, 0.6525], ["S", "2a", 0.9214, 0, 0.3272]], "relaxed_in": "r²SCAN", "starting_structure": "a calculated one from the Materials Project"}, "ground_state": {"method": "r²SCAN", "program": "dft", "energy_above_hull_meV_per_atom": 0, "magnetic_order": "ferrimagnetic"}, "notes_on_the_results": {"notes": ["The electrons, or their response, did not reach self-consistency.", "The remaining notes are on the crystal's structure and ground state.", "The crystal's relaxation began in space group C2/m with 14 atoms in the primitive cell, and didn't keep that symmetry.", "Against the structure on which the magnetic orders were first compared, the lowest one's relaxation shifts atoms by up to 0.13 Å.", "Calculated moments can open a gap as narrow as this crystal's in one that is really a metal, as r²SCAN's do in TaSe₂, though a real gap may also be wider."]}, "run_times": {"this_calculation": ["HSE06 single point (14 atoms, 40 k-points, spin-polarised): 59 s on 16 vCPUs (AMD EPYC).", "HSE06 DFPT permittivity and Born charges with their ground state, stopped by an error, 2 runs (14 atoms, 40 k-points, spin-polarised): 16 to 19 min each on 32 vCPUs (Intel Xeon).", "Together these used 19 vCPU-hours."]}}